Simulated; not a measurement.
{"case": "Be in place of Ge at the interface of GaAs on Ge(110)", "method": "The results below are calculated by density functional theory, and not measured. Each follows the name of its functional. The learned potential PET-MAD relaxed 165 starting structures. From its lowest and displacements of the best, r²SCAN in our DFT code (PAW, 500 eV, Gaussian smearing of 0.1 eV) relaxed 14 to 0.02 eV/Å on a shifted 3×2 k-mesh, and gave the listed sites' values on 8×6. The cell keeps the clean superlattice's size. HSE06, also in our DFT code, ran on the whole cell at r²SCAN's structures. Its value is its difference from r²SCAN on 3×2, added to r²SCAN's. Taking that on 2×2 instead moves the energies and shifts that are given by up to 0.01 eV. For 1 of HSE06's sites our DFT code warned that a state with a gap or unpaired electrons might lie lower, which wasn't pursued. Band edges are the bulk crystal's in the same functional, placed in the cell by the potential at its atoms. A site has spin only where a moment is given. Nothing has spin–orbit coupling.", "check_against_measurements": "Eight partition energies, of B, P and As between Si or Ge and SiGe and of Be and Zn at junctions on GaAs and InP, were compared with values worked out from measured concentrations, after scaling to the measured alloy where that differed. r²SCAN had the preferred side right in all eight and missed them by 0.05 eV (root mean square), and HSE06 by 0.07 eV, against 0.12 eV for guessing no preference. Arsenic was tested only against Ge, and the values on Si are means over two ordered alloys, of which that with 25% Ge gave P no preference. No measurement tested the segregation energies to the interface itself, the shifts, the offsets, any interstitial, any other dopant or host, or any other sort of junction.", "numerical_checks": "In 13 cases at such junctions, r²SCAN single points in VASP came within 0.02 eV of our DFT code's for one segregation energy each and any shift, and a finer k-mesh moved those by up to 0.02 eV. A longer search found no lower site for that energy. In eight more, with Li, Na, Cu, Br, Tl, Pb, Sc and Cd, r²SCAN in VASP came within 0.03 eV.", "limits": "This is one ordered interface at 0 K, with one dopant atom in each cell. It has no steps, dislocations, vacancies, clusters or second phases, which can dominate a real sample, and nothing tests whether so much of the dopant would dissolve.", "interface": "Calculated figures here are r²SCAN's, unless another method is named. The cell is a coherent (110) superlattice of 28 Å of Ge and 28 Å of GaAs, in the diamond and zinc-blende structures, at r²SCAN's lattice constant of Ge (a = 5.676 Å). The GaAs is stretched by 0.2% in the plane. Each interface has as many Ge–Ga as Ge–As bonds, and so is neutral. The atoms and the period were relaxed in r²SCAN from the ideal lattice's sites. No intermixed or stepped interface was tried, and there are no dislocations.", "definitions": "The segregation energy is that of the cell with Be on the lowest site found at the interface, less that with it on the lowest found in one side's interior, both in place of Ge. It is negative where the dopant prefers the interface, which reaches from about 4.0 Å under the boundary to 4.0 Å over it. The boundary is the height at which Ge, below, meets GaAs. The energies in sites count from that lowest site at the interface. Every cell is neutral and has one dopant, so in an interior too the dopants form a sheet. Its carriers can pass to the other side, 1 to 2 nm away, so that reference isn't a bulk crystal's at a set Fermi level. The shift is the rise that the dopant gives to the bands of GaAs against those of Ge, from the electrostatic potential at each side's deep atoms, followed along its slope to the boundary. Only one of the cell's two interfaces is doped. An offset is the edge of GaAs less that of Ge. Be was also tried as an interstitial, with DFT only where the potential put that near the lowest. Sites that replace different atoms are compared at the chemical potentials that the crystals Ge and GaAs set. It wasn't tried in place of As or Ga, where it may lie lower.", "warnings": ["There is no value at a lower density, so how far the results are from a lone dopant's is untested."], "dopant_density_in_1e14_per_cm2": 1.46, "segregation_energy_eV": {"from the interior of Ge": {"r2SCAN": -0.13, "HSE06": -0.13}}, "band_offset_shift_eV": {"r2SCAN": null, "HSE06": null}, "lowest_site_at_the_interface": {"relaxed_in": "r2SCAN", "place": "the first atomic layer of Ge", "sort": "in place of Ge", "height_over_the_boundary_A": -0.9, "neighbours": "1 As at 2.21 Å and 3 Ge at 2.28 to 2.32 Å", "replaces_atom": 82}, "band_offsets_eV": {"r2SCAN": {"clean": {"valence": -0.52, "conduction": 0.06}}, "HSE06": {"clean": {"valence": -0.56, "conduction": 0.02}}}, "sites": [{"relaxed_in": "r2SCAN", "place": "the interior of Ge", "sort": "in place of Ge", "height_over_the_boundary_A": -15.0, "neighbours": "4 Ge at 2.24 to 2.29 Å", "replaces_atom": 37, "counts_as_the_interface": false, "energy_eV": {"r2SCAN": 0.13, "HSE06": 0.13}}, {"relaxed_in": "r2SCAN", "place": "the fourth atomic layer of Ge", "sort": "in place of Ge", "height_over_the_boundary_A": -7.0, "neighbours": "4 Ge at 2.24 to 2.30 Å", "replaces_atom": 61, "counts_as_the_interface": false, "energy_eV": {"r2SCAN": 0.15}}, {"relaxed_in": "r2SCAN", "place": "the second atomic layer of Ge", "sort": "in place of Ge", "height_over_the_boundary_A": -3.0, "neighbours": "4 Ge at 2.25 to 2.30 Å", "replaces_atom": 76, "counts_as_the_interface": true, "energy_eV": {"r2SCAN": 0.16}, "band_offset_shift_eV": {"r2SCAN": null}}, {"relaxed_in": "r2SCAN", "place": "the second atomic layer of Ge", "sort": "in place of Ge", "height_over_the_boundary_A": -3.0, "neighbours": "4 Ge at 2.23 to 2.30 Å", "replaces_atom": 73, "counts_as_the_interface": true, "energy_eV": {"r2SCAN": 0.22}, "band_offset_shift_eV": {"r2SCAN": null}}, {"relaxed_in": "r2SCAN", "place": "the first atomic layer of Ge", "sort": "in place of Ge", "height_over_the_boundary_A": -1.1, "neighbours": "3 Ge at 2.23 to 2.25 Å and 1 Ga at 2.42 Å", "replaces_atom": 79, "moment_muB": {"r2SCAN": null}, "counts_as_the_interface": true, "energy_eV": {"r2SCAN": null}, "band_offset_shift_eV": {"r2SCAN": null}}, {"relaxed_in": "r2SCAN", "place": "the first atomic layer of Ge", "sort": "in place of Ge", "height_over_the_boundary_A": -0.9, "neighbours": "1 As at 2.21 Å and 3 Ge at 2.28 to 2.32 Å", "replaces_atom": 82, "counts_as_the_interface": true, "energy_eV": {"r2SCAN": 0.0, "HSE06": 0.0}, "band_offset_shift_eV": {"r2SCAN": null, "HSE06": null}}], "change_in_an_electrons_potential_energy": {"about": "In r²SCAN, with the dopant on that lowest site: the median over the other atoms in slices of 4 Å, against the deep atoms of Ge.", "height_over_the_boundary_A": [-26, -22, -18, -14, -10, -6, -2, 2, 6, 10, 14, 18, 22, 26], "eV": [-0.04, -0.05, -0.05, -0.03, 0.03, 0.16, 0.4, 0.39, 0.28, 0.21, 0.15, 0.09, 0.04, 0.0]}, "why_null": ["For r²SCAN's shift, HSE06's shift and a shift in sites: the doped cell has a partly filled band or bent bands, so that the shift depends on where it's read.", "For an energy in sites and a shift in sites: a run gave no sound result."], "structures": {"about": "Cartesian positions in Å, both relaxed in r²SCAN. The doped one has the lowest site at the interface, and began from PET-MAD's relaxed structure. Atoms count from 1.", "cell": [[6.9517, 0.0, 0.0], [0.0, 9.8311, 0.0], [0.0, 0.0, 56.123]], "boundary_z": 27.78, "clean": ["Ge 0.019 -0.013 0.738", "Ge 2.336 3.264 0.738", "Ge 4.653 6.541 0.738", "Ge 4.656 8.997 0.683", "Ge 0.021 2.443 0.683", "Ge 2.338 5.720 0.683", "Ge 1.227 8.964 2.706", "Ge 3.544 2.410 2.706", "Ge 5.861 5.687 2.706", "Ge 3.544 -0.049 2.719", "Ge 5.862 3.228 2.719", "Ge 1.227 6.505 2.719", "Ge 4.695 8.970 4.725", "Ge 0.060 2.416 4.725", "Ge 2.377 5.693 4.725", "Ge 0.061 -0.043 4.710", "Ge 2.378 3.234 4.710", "Ge 4.695 6.511 4.710", "Ge 3.538 -0.044 6.728", "Ge 5.855 3.233 6.728", "Ge 1.221 6.511 6.728", "Ge 1.220 8.970 6.718", "Ge 3.537 2.415 6.718", "Ge 5.854 5.692 6.718", "Ge 0.062 -0.043 8.726", "Ge 2.379 3.234 8.726", "Ge 4.696 6.511 8.726", "Ge 4.695 8.970 8.732", "Ge 0.061 2.416 8.732", "Ge 2.378 5.693 8.733", "Ge 1.219 8.970 10.732", "Ge 3.537 2.416 10.732", "Ge 5.854 5.693 10.732", "Ge 3.538 -0.043 10.737", "Ge 5.855 3.234 10.737", "Ge 1.220 6.511 10.737", "Ge 4.695 8.970 12.743", "Ge 0.060 2.416 12.743", "Ge 2.378 5.693 12.743", "Ge 0.061 -0.044 12.738", "Ge 2.379 3.234 12.738", "Ge 4.696 6.511 12.738", "Ge 3.537 -0.043 14.748", "Ge 5.854 3.234 14.748", "Ge 1.220 6.511 14.748", "Ge 1.219 8.970 14.744", "Ge 3.536 2.416 14.744", "Ge 5.853 5.693 14.744", "Ge 0.061 -0.043 16.750", "Ge 2.378 3.234 16.750", "Ge 4.696 6.511 16.750", "Ge 4.695 8.970 16.755", "Ge 0.060 2.416 16.755", "Ge 2.377 5.693 16.755", "Ge 1.218 8.970 18.755", "Ge 3.536 2.416 18.755", "Ge 5.853 5.693 18.755", "Ge 3.537 -0.043 18.761", "Ge 5.854 3.234 18.761", "Ge 1.219 6.511 18.761", "Ge 4.695 8.970 20.769", "Ge 0.060 2.416 20.769", "Ge 2.377 5.693 20.769", "Ge 0.061 -0.043 20.759", "Ge 2.378 3.234 20.759", "Ge 4.696 6.511 20.759", "Ge 3.536 -0.043 22.777", "Ge 5.853 3.234 22.777", "Ge 1.218 6.511 22.777", "Ge 1.218 8.970 22.762", "Ge 3.535 2.416 22.762", "Ge 5.852 5.694 22.762", "Ge 0.068 -0.048 24.769", "Ge 2.385 3.229 24.769", "Ge 4.702 6.506 24.769", "Ge 4.702 8.964 24.782", "Ge 0.067 2.410 24.782", "Ge 2.384 5.687 24.782", "Ge 1.179 8.997 26.805", "Ge 3.496 2.443 26.805", "Ge 5.813 5.721 26.805", "Ge 3.494 -0.013 26.750", "Ge 5.811 3.264 26.750", "Ge 1.176 6.541 26.750", "As 4.599 9.035 28.805", "As -0.036 2.481 28.805", "As 2.282 5.759 28.805", "Ga -0.019 0.012 28.759", "Ga 2.298 3.289 28.759", "Ga 4.615 6.566 28.759", "Ga 3.405 0.049 30.794", "Ga 5.722 3.326 30.794", "Ga 1.087 6.603 30.794", "As 1.091 9.059 30.805", "As 3.408 2.505 30.805", "As 5.725 5.782 30.805", "Ga -0.062 0.042 32.807", "Ga 2.255 3.319 32.807", "Ga 4.572 6.596 32.807", "As 4.573 9.054 32.792", "As -0.061 2.500 32.792", "As 2.256 5.777 32.792", "As 1.098 9.054 34.805", "As 3.415 2.500 34.805", "As 5.732 5.777 34.805", "Ga 3.414 0.042 34.797", "Ga 5.731 3.319 34.797", "Ga 1.097 6.596 34.797", "As 4.574 9.053 36.799", "As -0.061 2.499 36.799", "As 2.257 5.776 36.800", "Ga -0.061 0.042 36.806", "Ga 2.256 3.319 36.806", "Ga 4.573 6.596 36.806", "Ga 3.414 0.042 38.802", "Ga 5.732 3.319 38.802", "Ga 1.097 6.596 38.802", "As 1.098 9.053 38.806", "As 3.416 2.499 38.806", "As 5.733 5.776 38.806", "Ga -0.061 0.042 40.807", "Ga 2.256 3.319 40.807", "Ga 4.573 6.596 40.807", "As 4.574 9.053 40.804", "As -0.060 2.499 40.804", "As 2.257 5.776 40.804", "As 1.098 9.053 42.808", "As 3.416 2.499 42.808", "As 5.733 5.776 42.808", "Ga 3.415 0.042 42.805", "Ga 5.732 3.319 42.805", "Ga 1.097 6.596 42.805", "As 4.574 9.053 44.806", "As -0.060 2.499 44.806", "As 2.257 5.776 44.806", "Ga -0.061 0.042 44.810", "Ga 2.256 3.319 44.810", "Ga 4.573 6.596 44.810", "Ga 3.414 0.042 46.806", "Ga 5.732 3.319 46.806", "Ga 1.097 6.596 46.806", "As 1.098 9.054 46.812", "As 3.415 2.500 46.812", "As 5.733 5.777 46.812", "Ga -0.062 0.042 48.815", "Ga 2.255 3.319 48.815", "Ga 4.573 6.596 48.815", "As 4.574 9.054 48.806", "As -0.061 2.500 48.806", "As 2.257 5.777 48.806", "As 1.098 9.054 50.819", "As 3.415 2.500 50.820", "As 5.732 5.777 50.820", "Ga 3.414 0.043 50.805", "Ga 5.731 3.320 50.805", "Ga 1.097 6.597 50.805", "As 4.567 9.059 52.807", "As -0.068 2.505 52.807", "As 2.250 5.782 52.807", "Ga -0.071 0.049 52.818", "Ga 2.246 3.326 52.818", "Ga 4.564 6.603 52.818", "Ga 3.457 0.012 54.852", "Ga 5.774 3.289 54.852", "Ga 1.140 6.566 54.852", "As 1.124 9.036 54.806", "As 3.441 2.481 54.806", "As 5.758 5.758 54.806"], "doped": ["Ge 0.011 -0.003 0.759", "Ge 2.329 3.275 0.759", "Ge 4.646 6.552 0.759", "Ge 4.648 9.009 0.706", "Ge 0.014 2.454 0.706", "Ge 2.331 5.731 0.706", "Ge 1.215 8.978 2.733", "Ge 3.532 2.424 2.733", "Ge 5.849 5.701 2.733", "Ge 3.533 -0.035 2.743", "Ge 5.850 3.242 2.743", "Ge 1.216 6.519 2.743", "Ge 4.678 8.986 4.755", "Ge 0.044 2.432 4.754", "Ge 2.361 5.709 4.754", "Ge 0.045 -0.027 4.739", "Ge 2.362 3.250 4.738", "Ge 4.680 6.527 4.738", "Ge 3.518 -0.025 6.759", "Ge 5.835 3.252 6.758", "Ge 1.201 6.529 6.759", "Ge 1.200 8.988 6.752", "Ge 3.517 2.434 6.751", "Ge 5.834 5.711 6.751", "Ge 0.038 -0.023 8.760", "Ge 2.355 3.254 8.759", "Ge 4.672 6.531 8.759", "Ge 4.671 8.990 8.768", "Ge 0.037 2.436 8.767", "Ge 2.354 5.713 8.767", "Ge 1.192 8.993 10.772", "Ge 3.509 2.438 10.770", "Ge 5.826 5.716 10.771", "Ge 3.510 -0.021 10.775", "Ge 5.828 3.257 10.773", "Ge 1.193 6.534 10.773", "Ge 4.664 8.995 12.786", "Ge 0.030 2.441 12.782", "Ge 2.347 5.718 12.783", "Ge 0.031 -0.018 12.780", "Ge 2.349 3.259 12.778", "Ge 4.666 6.536 12.779", "Ge 3.504 -0.016 14.795", "Ge 5.822 3.261 14.790", "Ge 1.188 6.538 14.791", "Ge 1.184 8.996 14.791", "Ge 3.503 2.443 14.788", "Ge 5.820 5.720 14.789", "Ge 0.025 -0.013 16.801", "Ge 2.345 3.263 16.797", "Ge 4.661 6.541 16.799", "Ge 4.657 8.998 16.808", "Ge 0.025 2.445 16.801", "Ge 2.343 5.721 16.801", "Ge 1.180 9.001 18.810", "Ge 3.501 2.446 18.806", "Ge 5.820 5.723 18.804", "Ge 3.498 -0.010 18.822", "Ge 5.819 3.265 18.812", "Ge 1.186 6.544 18.813", "Ge 4.654 9.002 20.834", "Ge 0.028 2.448 20.818", "Ge 2.348 5.723 20.817", "Ge 0.020 -0.008 20.824", "Ge 2.346 3.268 20.816", "Ge 4.664 6.548 20.817", "Ge 3.516 -0.015 22.875", "Ge 5.820 3.269 22.834", "Ge 1.196 6.552 22.835", "Ge 1.187 9.008 22.822", "Ge 3.503 2.439 22.813", "Ge 5.832 5.726 22.812", "Ge 0.015 -0.042 24.863", "Ge 2.386 3.248 24.856", "Ge 4.689 6.596 24.818", "Ge 4.584 9.058 24.957", "Ge 0.055 2.419 24.813", "Ge 2.380 5.707 24.822", "Ge 1.347 9.083 26.790", "Ge 3.488 2.252 26.793", "Ge 5.806 5.734 26.817", "Be 3.549 -0.020 26.885", "Ge 5.761 3.267 26.776", "Ge 1.177 6.617 26.782", "As 4.581 9.062 28.696", "As -0.019 2.464 28.781", "As 2.304 5.753 28.787", "Ga -0.024 -0.019 28.731", "Ga 2.325 3.281 28.705", "Ga 4.628 6.623 28.776", "Ga 3.469 0.026 30.744", "Ga 5.742 3.317 30.775", "Ga 1.112 6.601 30.781", "As 1.139 9.052 30.769", "As 3.433 2.487 30.765", "As 5.753 5.770 30.789", "Ga -0.022 0.029 32.776", "Ga 2.289 3.308 32.777", "Ga 4.606 6.590 32.791", "As 4.612 9.045 32.770", "As -0.027 2.487 32.770", "As 2.290 5.765 32.775", "As 1.135 9.044 34.785", "As 3.449 2.490 34.784", "As 5.766 5.766 34.792", "Ga 3.452 0.033 34.774", "Ga 5.765 3.309 34.777", "Ga 1.131 6.586 34.780", "As 4.607 9.045 36.786", "As -0.028 2.490 36.786", "As 2.288 5.768 36.789", "Ga -0.027 0.033 36.786", "Ga 2.289 3.310 36.787", "Ga 4.606 6.587 36.792", "Ga 3.445 0.034 38.788", "Ga 5.762 3.311 38.789", "Ga 1.127 6.588 38.791", "As 1.128 9.046 38.795", "As 3.445 2.492 38.795", "As 5.762 5.769 38.799", "Ga -0.034 0.036 40.797", "Ga 2.283 3.313 40.797", "Ga 4.600 6.590 40.799", "As 4.600 9.048 40.798", "As -0.035 2.494 40.798", "As 2.282 5.771 40.800", "As 1.120 9.050 42.806", "As 3.437 2.496 42.806", "As 5.755 5.773 42.808", "Ga 3.438 0.038 42.800", "Ga 5.755 3.315 42.800", "Ga 1.120 6.592 42.801", "As 4.592 9.052 44.808", "As -0.042 2.498 44.808", "As 2.275 5.775 44.809", "Ga -0.042 0.040 44.808", "Ga 2.275 3.317 44.808", "Ga 4.592 6.594 44.809", "Ga 3.429 0.042 46.809", "Ga 5.747 3.319 46.809", "Ga 1.112 6.596 46.809", "As 1.112 9.054 46.818", "As 3.429 2.500 46.818", "As 5.747 5.777 46.819", "Ga -0.051 0.044 48.821", "Ga 2.267 3.321 48.821", "Ga 4.584 6.598 48.822", "As 4.584 9.056 48.816", "As -0.050 2.502 48.816", "As 2.267 5.779 48.817", "As 1.104 9.058 50.833", "As 3.421 2.504 50.833", "As 5.739 5.781 50.834", "Ga 3.421 0.046 50.815", "Ga 5.738 3.323 50.815", "Ga 1.104 6.600 50.815", "As 4.569 9.065 52.824", "As -0.066 2.511 52.824", "As 2.252 5.788 52.824", "Ga -0.068 0.055 52.832", "Ga 2.249 3.332 52.831", "Ga 4.566 6.609 52.832", "Ga 3.455 0.020 54.869", "Ga 5.772 3.297 54.869", "Ga 1.138 6.574 54.869", "As 1.121 9.044 54.827", "As 3.438 2.490 54.827", "As 5.755 5.767 54.827"]}, "run_times": ["r²SCAN relaxation in our DFT code, 15 runs (168 atoms): 237 to 591 s each on 16 vCPUs (AMD EPYC).", "search of the dopant's sites with the learned potential PET-MAD (168 atoms): 307 s on 16 vCPUs (Intel Xeon).", "r²SCAN single point in our DFT code, 12 runs (168 atoms): 83 to 890 s each on 16 vCPUs (AMD EPYC).", "r²SCAN single point in our DFT code, 6 runs (168 atoms): 612 to 729 s each on 32 vCPUs (AMD EPYC).", "r²SCAN relaxation in our DFT code (168 atoms): 797 s on 32 vCPUs (AMD EPYC).", "run in our DFT code that needed a larger machine (168 atoms): 1,097 s on 60 vCPUs (Intel Xeon).", "HSE06 single point in our DFT code, 3 runs (168 atoms): 200 to 229 s each on 60 vCPUs (AMD EPYC, Intel Xeon).", "HSE06 single point in our DFT code, 3 runs (168 atoms): 191 to 267 s each on 32 vCPUs (AMD EPYC).", "r²SCAN band edges of a bulk crystal in our DFT code, 4 runs (2 atoms): 4 to 11 s each on 16 vCPUs (AMD EPYC).", "HSE06 band edges of a bulk crystal in our DFT code, 2 runs (2 atoms): 6 to 10 s each on 16 vCPUs (AMD EPYC)."]}